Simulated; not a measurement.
{"formula": "CsGaBP2O8(OH)", "space_group": "P2_1/c", "property": "refractive index and optical absorption", "method": {"name": "r²SCAN by independent particles, moved to HSE06's gap, without excitons, local fields, phonons or spin–orbit coupling", "program": "dft", "known_error": "In our tests on 54 crystals with direct gaps over 1.2 eV, it missed the refractive index measured below the gap by 3% on average, while Abbe numbers were about a quarter too high, and absorption near the edge was often only half the measured."}, "notes": ["The onsets share the error of HSE06's gap. In our tests on 19 crystals other than halides to which it gave over 6 eV, HSE06 missed the measured gap, mostly an edge of absorption, by 0.65 eV on average, and was usually too narrow.", "The remaining notes are on the crystal's structure and ground state.", "The gap in r²SCAN is typically 20 to 30% too narrow, by our tests."], "values": {"refractive_index_at_long_wavelengths": 1.59, "electronic_permittivity": 2.54, "refractive_index_at_589_nm": 1.6, "refractive_index_at_589_nm_by_polarisation": {"along b": 1.6, "at 49° from a": 1.6, "at 35° from c": 1.61}, "birefringence_at_long_wavelengths": 0.011, "birefringence_at_589_nm": 0.011, "abbe_number": 84, "onset_of_direct_absorption_at_1_per_μm_eV": 7.63, "onset_above_band_gap_eV": 0.74, "onset_of_direct_absorption_at_10_per_μm_eV": 8.49, "direct_absorption_at_589_nm_per_μm": 0, "efficiency_of_an_ideal_solar_cell_0.5_μm_thick_by_direct_absorption_percent": 0.0}, "structure": {"cell": {"a": 9.361, "b": 8.685, "c": 9.655, "beta": 103.95}, "sites": [["Cs", "4e", 0.1947, 0.1147, 0.0552], ["Ga", "4e", 0.2, 0.6552, 0.9308], ["H", "4e", 0.399, 0.0546, 0.506], ["B", "4e", 0.3414, 0.0386, 0.6998], ["P", "4e", 0.0716, 0.5703, 0.2029], ["P", "4e", 0.4148, 0.7291, 0.719], ["O", "4e", 0.0739, 0.5118, 0.8069], ["O", "4e", 0.077, 0.6604, 0.0689], ["O", "4e", 0.0966, 0.6703, 0.3367], ["O", "4e", 0.1973, 0.0549, 0.7306], ["O", "4e", 0.3136, 0.0322, 0.5416], ["O", "4e", 0.343, 0.6305, 0.8132], ["O", "4e", 0.3439, 0.714, 0.5611], ["O", "4e", 0.421, 0.1788, 0.7552], ["O", "4e", 0.4233, 0.5985, 0.2661]], "relaxed_in": "r²SCAN", "starting_structure": "a measured one from the Crystallography Open Database"}, "ground_state": {"method": "r²SCAN", "program": "dft", "energy_above_hull_meV_per_atom": 0, "magnetic_order": "none"}, "notes_on_the_results": {"notes": ["Every transition is moved up by 1.19 eV, which makes the least direct gap 6.91 eV, as in HSE06. The band gap in HSE06 is 6.89 eV, and without phonons nothing is absorbed between the two.", "The transition across r²SCAN's least direct gap, at Γ, is weak: its Kane energy 2|p|²/m is 0.08 eV, as a mean over polarisations. That is summed over the 2 transitions within about 0.03 eV of the lowest. The first transition at that point whose mean Kane energy is 1 eV or more lies 1.56 eV higher.", "Direct absorption that is under 1 per μm, but can still matter in a thick piece, begins at the least direct gap of 6.91 eV.", "Some polarisation reaches 1 per μm at 7.51 eV, and at 7.73 eV all of them do, a spread of 0.22 eV. The first polarisation lies at 52° from a and the last at 31° from a, 83° apart."]}, "run_times": {"this_property": ["HSE06 single point with band energies (60 atoms, 8 k-points, bands at 4 k-points): 35 s on 32 vCPUs (AMD EPYC).", "r²SCAN single point with independent-particle optics (60 atoms, 24 k-points, 12-point k-mesh for the optics, 359 bands, k·p interpolation between the k-points): 53 s on 16 vCPUs (AMD EPYC).", "r²SCAN single point with independent-particle optics (60 atoms, 24 k-points, 1 k-point for the optics, 117 empty bands): 32 s on 16 vCPUs (AMD EPYC).", "Together these used 41 vCPU-minutes."]}}